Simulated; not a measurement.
{"formula": "Au2(SeO3)2(SeO4)", "space_group": "Cmc2_1", "property": "Pockels effect", "method": {"name": "r²SCAN perturbation theory for χ⁽²⁾, the Raman tensors and the Born charges, and r²SCAN+rVV10 finite displacements for the vibrations at Γ, in a clamped cell at 0 K and at low optical frequency", "program": "The DFT code, with our own scripts for combining those by Veithen, Gonze and Ghosez's formula", "known_error": "In our tests on three crystals whose gaps in r²SCAN are under 1.5 eV, CdSe's r was 0.9 times the measured one, GaAs's 1.4 times, and CuCl's had the wrong sign."}, "notes": ["r is in Voigt's notation, with x, y and z along a, b and c. Symmetry gives the entries that aren't listed, and all change sign in the inverted crystal.", "Each largest value is over all polarisations of the light and directions of the field. The field's sense, which isn't given, is the one that makes r positive, and its parts' signs follow that.", "A field E changes the refractive index n by −n³rE/2.", "The values leave out spin–orbit coupling.", "The remaining notes are on the crystal's structure and ground state.", "In our tests on compounds of Rh, Ir, Pd, Pt or Au with oxygen or a halogen, the gap in r²SCAN+rVV10 was typically 30 to 50% narrower than HSE06's, which may itself be too wide."], "values": {"largest_r_pm_per_V": 1.84, "largest_n3r_pm_per_V": 11.5, "largest_n3r_over_the_permittivity_along_the_field_pm_per_V": 2.66, "of_the_largest_r": {"light_polarised": "along c", "field": "along c", "electrons_part_pm_per_V": 0.42, "ions_part_pm_per_V": 1.42, "clamped_permittivity_along_the_field": 4.33, "vibrations_that_give_most": [{"frequency_cm-1": 71, "part_pm_per_V": 0.37, "kinetic_energy": "62% on O and 29% on Se"}, {"frequency_cm-1": 588, "part_pm_per_V": 0.34, "kinetic_energy": "86% on O"}, {"frequency_cm-1": 186, "part_pm_per_V": 0.34, "kinetic_energy": "49% on Se and 46% on O"}]}, "r_pm_per_V": {"r33": 1.84, "r13": -1.02, "r23": 0.58, "r42": 0.16, "r51": -0.1}, "electrons_parts_pm_per_V": {"r33": 0.42, "r13": -0.71, "r23": -0.35, "r42": -0.56, "r51": -0.88}, "ions_parts_pm_per_V": {"r33": 1.42, "r13": -0.32, "r23": 0.93, "r42": 0.72, "r51": 0.78}, "refractive_indices_for_light_polarised": {"along a": 2.056, "along b": 2.331, "along c": 1.843}}, "structure": {"cell": {"a": 16.738, "b": 6.293, "c": 8.269}, "sites": [["Au", "8b", 0.1597, 0.0324, 0], ["Se", "4a", 0, 0.1351, 0.6558], ["Se", "8b", 0.1605, 0.4587, 0.3785], ["O", "4a", 0, 0.2349, 0.476], ["O", "4a", 0, 0.2897, 0.8111], ["O", "8b", 0.0793, 0.0362, 0.1783], ["O", "8b", 0.1533, 0.3461, 0.0219], ["O", "8b", 0.1698, 0.2776, 0.535], ["O", "8b", 0.2402, 0.0287, 0.8212]], "relaxed_in": "r²SCAN+rVV10", "starting_structure": "a measured one from the Crystallography Open Database"}, "ground_state": {"method": "r²SCAN+rVV10", "program": "dft", "energy_above_hull_meV_per_atom": 8, "magnetic_order": "none"}, "notes_on_the_results": {"notes": ["The electrons' response keeps r²SCAN's own gap, which is about 1.4 eV on its k-mesh, though a mesh can miss the band edges. The cell is clamped, as above its acoustic resonances, so the part that a piezoelectric strain adds is left out.", "The product n³r is largest for about the same light and field as r.", "The ratio of n³r to the clamped permittivity along the field is largest for about the same light and field as r."]}, "run_times": {"this_property": ["r²SCAN DFPT Raman tensors and χ⁽²⁾ with their ground state (30 atoms, 48 k-points, 180-point k-mesh for the density and further k-points of its own for the field's response): 23 min on 16 vCPUs (Intel Xeon).", "r²SCAN+rVV10 finite-difference Γ-point phonons with their ground state (30 atoms, 48 k-points): 5.9 min on 16 vCPUs (AMD EPYC).", "r²SCAN DFPT permittivity and Born charges with their ground state (30 atoms, 48 k-points, further k-points of its own for the field's response): 4.3 min on 16 vCPUs (AMD EPYC).", "Together these used 8.8 vCPU-hours."]}}